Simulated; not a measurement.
{"formula": "Sc3TaCo4", "space_group": "P4/mmm", "property": "relaxed structure and formation energy", "method": {"name": "r²SCAN", "program": "dft", "known_error": "On magnetic metals in our tests, it missed measured formation enthalpies by 0.08 eV per atom and volumes by 2% on average. Its competing phases and elements may have used any of our builds. Put on one zero, their energies agreed within 0.13 meV per atom in nine of ten, but about one magnetic run in fifty ended in another state."}, "notes": ["A learned potential took the relaxation's first steps, and DFT finished it. No distortion of lower symmetry was looked for, except any that an order of spins or orbitals brings, so the crystal may be unstable against one.", "The values with spin–orbit coupling rest on a further run, with no atom moved and the spins started along c. All the others leave it out.", "The hull is built from a list of measured and predicted phases of these elements, in the same method. Most of those were relaxed by a learned potential and then loosely by DFT, which in a few left the potential's cell as it was.", "In our tests the cohesive energies of 22 transition metals missed by 0.4 eV per atom on average, and a compound carries its elements' errors in proportion.", "The states at the Fermi level are averaged over about 0.1 eV.", "A label such as Sc1 counts that element's sites, in the structure's order.", "The formation energy is relative to hcp Sc (ferromagnetic in r²SCAN, unlike the real metal; the moments lower that metal by about 40 meV per Sc atom), bcc Ta and ferromagnetic fcc Co (lower in r²SCAN than its usual form).", "r²SCAN puts the magnetic metals Cr, Fe and Co too low in energy beside many of their compounds, so one that has been made can seem unstable, most of all where that element is among its competing phases. In our tests, the formation energies of CoSb, Co₂P, Zr₂Co, HfCo₂, FeGe, FeSi and Cr₃Si lay about 0.1 to 0.2 eV per atom above measured ones, but those of Pt's alloys with Cr or Fe (CrPt₃, FePt, FePt₃ and Fe₃Pt) lay about as far below.", "r²SCAN can give a metal moments that are too large, or that the real one lacks, and can choose the wrong order."], "caution": "Some of these results are doubtful; see the notes after them.", "values": {"formation_energy_eV_per_atom": -0.293, "energy_above_hull_meV_per_atom": 12, "cohesive_energy_eV_per_atom": 5.16, "band_gap_eV": 0.0, "states_at_fermi_level_per_eV_per_atom": 0.41, "unenhanced_sommerfeld_coefficient_mJ_per_K2_per_mol_of_atoms": 0.97, "density_g_per_cm3": 7.5, "volume_Å3_per_atom": 15.27, "magnetic_order": "ferromagnetic", "kind_of_order_is_decided_in_this_method": false, "net_moment_μB_per_formula_unit": 2.27, "formation_energy_with_spin_orbit_eV_per_atom": -0.295, "band_gap_with_spin_orbit_eV": 0.0, "states_at_fermi_level_with_spin_orbit_per_eV_per_atom": 0.42, "dimensions_of_bonding": 3, "is_polar": false, "nearest_neighbours_Å": {"Ta–Co": 2.61, "Sc–Co": 2.68}, "neighbours": {"Sc1": "8 Co at 2.73 Å and 6 Sc (4 at 3.11 and 2 at 3.13 Å)", "Sc2": "8 Co (4 at 2.68 and 4 at 2.82 Å), 5 Sc (4 at 3.11 and 1 at 3.13 Å) and 1 Ta at 3.17 Å", "Ta": "8 Co at 2.61 Å, 4 Ta at 3.11 Å and 2 Sc at 3.17 Å", "Co1": "8 Sc (4 at 2.68 and 4 at 2.73 Å) and 4 Co at 3.11 Å", "Co2": "4 Ta at 2.61 Å, 5 Co (1 at 2.81 and 4 at 3.11 Å) and 4 Sc at 2.82 Å"}, "lowest_mixture_of_other_formulas": [{"formula": "Sc2TaCo3", "space_group": "Cmmm", "share_of_atoms": 0.5, "formation_energy_eV_per_atom": -0.3, "structure_is_from": "Alexandria"}, {"formula": "Sc5TaCo6", "space_group": "Immm", "share_of_atoms": 0.5, "formation_energy_eV_per_atom": -0.309, "structure_is_from": "Alexandria"}], "energy_above_that_mixture_meV_per_atom": 12}, "structure": {"cell": {"a": 3.113, "c": 12.602}, "sites": [["Sc", "1a", 0, 0, 0], ["Sc", "2g", 0, 0, 0.2486], ["Ta", "1b", 0, 0, 0.5], ["Co", "2h", 0.5, 0.5, 0.1275], ["Co", "2h", 0.5, 0.5, 0.3884]], "relaxed_in": "r²SCAN", "before_relaxation": {"source": "a calculated one from the Alexandria database", "space_group": "P4/mmm", "cell": {"a": 3.111, "c": 12.529}, "sites": [["Sc", "1a", 0, 0, 0], ["Sc", "2g", 0, 0, 0.2488], ["Ta", "1b", 0, 0, 0.5], ["Co", "2h", 0.5, 0.5, 0.1284], ["Co", "2h", 0.5, 0.5, 0.3903]]}}, "notes_on_the_results": {"notes": ["Another structure of this formula, one built by analogy with a form of Sc₃HfCo₄, in space group Pmmm, lies 7 meV per atom below the crystal. That structure has a formation energy of −0.300 eV per atom and 15.2 Å³ per atom, and is listed with 8 atoms in its primitive cell. On its own mesh of k-points, that structure's gap is zero in r²SCAN.", "The relaxed crystal is itself among the listed phases, one from Alexandria.", "The magnetic order is undecided, since the lowest states are too close to rank with confidence."]}, "run_times": {"relaxation_and_ground_state": ["The learned potential PET-OMat, first guess at the structure, which DFT may not use (8 atoms): 8 s on 4 vCPUs (AMD EPYC).", "r²SCAN single point, 4 runs (spin-polarised): from 14 s (8 atoms, 72 k-points) to 3.4 min (16 atoms, 128 k-points, light settings) on 4 vCPUs (Intel Xeon), summing to 7.5 min.", "r²SCAN relaxation, 4 runs (spin-polarised): from 34 s (8 atoms, 288 k-points, 6 steps) to 50 s (16 atoms, 144 k-points, 5 steps) on 4 vCPUs, summing to 2.7 min.", "r²SCAN relaxation (16 atoms, 144 k-points, spin-polarised, 5 steps): 4 s on one H100 GPU.", "r²SCAN relaxation, 2 runs (16 atoms, spin-polarised): 28 s (360 k-points, 4 steps) and 37 s (144 k-points, 6 steps) on 16 vCPUs (AMD EPYC).", "r²SCAN single point, 26 runs: from 8 s (8 atoms, 256 k-points, spin-polarised, light settings) to 2.0 min (16 atoms, 360 k-points, spin-polarised) on 4 vCPUs, summing to 14 min.", "r²SCAN single point, 3 runs (16 atoms, 128 k-points, spin-polarised, light settings): 8 to 11 s each on 16 vCPUs (Intel Xeon 6975P-C), summing to 27 s.", "r²SCAN single point with band energies (8 atoms, 784 k-points, bands at 198 k-points, spin-polarised): 68 s on 4 vCPUs (Intel Xeon 6975P-C).", "r²SCAN single point with density of states (8 atoms, 243 k-points, 1,944-point k-mesh for the density of states, spin-polarised): 36 s on 4 vCPUs (Intel Xeon 6975P-C).", "r²SCAN+SOC single point with density of states (8 atoms, 243 k-points, 1,944-point k-mesh for the density of states): 27 s on 16 vCPUs (AMD EPYC).", "Together these used 2.3 vCPU-hours and 4 s of an H100."]}}